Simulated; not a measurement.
{"formula": "Ca2MgWO6", "space_group": "P2_1/c", "property": "surface energy and band edges", "of": {"face": "(0 0 1)", "terminations": ["Ca2O2, with 2 O at 1.57 Å beneath it as cut", "2 O, with MgW at 0.36 Å beneath it as cut"]}, "method": {"name": "r²SCAN on a slab, with HSE06 for the band edges that are marked so", "program": "dft", "known_error": "In our tests on ten faces, ionisation energies were on average 0.4 eV off in HSE06 and 0.8 in r²SCAN, and up to 1.1 and 1.7 too low (MgO), and seven faces' affinities 0.3 and 0.4 eV off on average, and up to 0.9 and 1.2; the surface energy is untested."}, "notes": ["The band edges are the crystal's own, and leave out the face's states in the gap, which either side may hold.", "The cut breaks 20.0 Ca–O (2.35 to 2.73 Å), 3.3 Mg–O (2.06 Å) and 3.3 W–O (1.92 Å) bonds per nm², for the two new faces together.", "The slab's two sides differ, so its energy and stress are their means, and any pair of numbers is in the order of the terminations.", "The slab is bare and stoichiometric. A learned potential (PET-OMat) chose its cut and starting positions, from which r²SCAN relaxed it, with its middle held. A reconstruction may have been missed.", "The values leave out spin–orbit coupling.", "The remaining notes are on the crystal's structure and ground state.", "In a wide-gap oxide of Ti, V, Nb, Ta, Mo or W, the gap in r²SCAN is typically 0 to 15% below the measured edge of absorption, by our tests."], "values": {"mean_surface_energy_J_per_m2": 1.36, "ionisation_energy_eV": [5.37, 6.93], "electron_affinity_eV": [1.55, 3.1], "ionisation_energy_hse06_eV": [6.07, 7.65], "electron_affinity_hse06_eV": [1.2, 2.78], "filled_surface_states_above_valence_top_eV": 0.83, "mean_tensile_surface_stress_averaged_over_directions_N_per_m": 0.9, "outer_atoms_move_out_from_slab_middle_A": [{"O": 0.02, "Ca": -0.17}, {"O": -0.02}]}, "structure": {"cell": {"a": 5.402, "b": 5.556, "c": 9.396, "beta": 124.95}, "sites": [["Ca", "4e", 0.2362, 0.0509, 0.7478], ["Mg", "2a", 0, 0, 0], ["W", "2d", 0.5, 0, 0.5], ["O", "4e", 0.17, 0.1953, 0.4563], ["O", "4e", 0.2589, 0.7162, 0.4509], ["O", "4e", 0.3483, 0.0276, 0.2595]], "relaxed_in": "r²SCAN", "starting_structure": "a measured one from the Crystallography Open Database", "slab": {"atoms": 60, "thickness_A": 23.1, "surface_cell": {"a": 5.4, "b": 5.56, "gamma": 90.0}}}, "ground_state": {"method": "r²SCAN", "program": "dft", "energy_above_hull_meV_per_atom": 0, "magnetic_order": "none"}, "notes_on_the_results": {"notes": ["Another cut of this face gives 1.46 J/m²."]}, "run_times": {"this_property": ["The learned potential PET-OMat, first guess at the structure, which DFT may not use (20 atoms): 14 s on 4 vCPUs (Intel Xeon).", "The learned potential PET-OMat, screening and relaxations of candidate slabs, 3 runs (at most 128 atoms): from 92 s (1 face) to 19 min (14 faces) on 16 vCPUs, summing to 23 min.", "r²SCAN relaxation in a fixed cell (40 atoms, 9 k-points, cell with vacuum, 8 steps): 53 s on 4 vCPUs (AMD EPYC 9R45).", "r²SCAN relaxation in a fixed cell, 7 runs (9 k-points, cell with vacuum): from 18 s (40 atoms, 6 steps) to 89 s (60 atoms, 10 steps) on 16 vCPUs, summing to 5.7 min.", "r²SCAN single point, 7 runs: from 11 s (20 atoms, 60 k-points) to 64 s (40 atoms, 12 k-points, cell with vacuum) on 4 vCPUs, summing to 4.0 min.", "r²SCAN single point, 9 runs (cell with vacuum): from 17 s (40 atoms, 9 k-points) to 62 s (60 atoms, 16 k-points) on 16 vCPUs (AMD EPYC), summing to 5.2 min.", "r²SCAN single point with band energies, 4 runs (60 atoms, cell with vacuum): from 82 s (12 k-points, bands at 22 k-points) to 2.0 min (16 k-points, bands at 38 k-points) on 16 vCPUs (AMD EPYC), summing to 6.2 min.", "r²SCAN single point with band energies, 2 runs (20 atoms, bands at 1 k-point): 9 s (24 k-points) and 14 s (36 k-points) on 4 vCPUs (AMD EPYC).", "HSE06 single point with band energies (20 atoms, 24 k-points, bands at 4 k-points): 22 s on 16 vCPUs (AMD EPYC).", "HSE06 single point, 4 runs (40 atoms, cell with vacuum): from 4.9 min (9 k-points) to 7.6 min (6 k-points) on 16 vCPUs (AMD EPYC), summing to 25 min.", "Together these used 18 vCPU-hours.", "These runs were for 4 cuts of its faces together."]}}